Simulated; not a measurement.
{"material": "Pt(001) on RuO₂(100) (rutile structure)", "family": "metal films on metallic oxides", "design": {"metal": "Pt(001)", "substrate": "RuO2(100)"}, "interface": "Pt(001) on RuO₂(100) (rutile structure)", "metal_structure": "fcc", "model": "A clean film on a clean face, at 0 K. It is strained to a common cell with at least six of its atoms to a layer, and never to a smaller one or a multiple of that, even where the two lattices match, so it usually meets the face at many different sites. The work of adhesion is the work to part them, or twice the metal's surface energy if that is less. The contact angle follows from it by the Young–Dupré equation.", "method": "r²SCAN+rVV10 with PAW at 450 eV, in the DFT code. The learned potential PET-MAD searched for the face's reconstruction and the film's placing, and DFT relaxed the lowest that it found, with the ceramic's lower half held and the film's outer layers rigid. There is no dipole correction. Each material's crystal and surface energy, and an insulator's band edges, were calculated once beforehand, and aren't among this design's timed runs.", "check_against_measurements": {"summary": "No measurement of wetting was found for these crystals, so the values are unchecked. On insulating oxides and halides, the same method's changes were 0.73 J/m² off, against 0.84 for predicting none.", "properties": {}}, "caution": "Some of these results are doubtful; see the notes after them.", "work_of_adhesion_J_per_m2": 2.03, "work_to_part_J_per_m2": 2.03, "work_to_part_before_sides_relax_J_per_m2": 3.16, "work_to_part_by_PET_MAD_J_per_m2": 1.4, "contact_angle_degrees": 101, "metal_surface_energy_J_per_m2": 2.5, "ceramic_surface_energy_mean_of_both_faces_J_per_m2": 2.04, "first_layer_above_highest_ceramic_atom_angstrom": 1.42, "first_layer_to_nearest_ceramic_atom": {"Pt–O": {"least_angstrom": 1.96, "mean_angstrom": 2.23}, "Pt–Ru": {"least_angstrom": 2.59, "mean_angstrom": 2.82}}, "in_the_top_angstrom_of_a_cell_of_the_bare_face": "1 O and 1 Ru", "area_angstrom2": 83.2, "film_principal_strains": [0.0156, -0.0336], "angle_as_laid_between_film_shortest_in_plane_bond_and_face_shortest_repeat_degrees": 25.6, "k_mesh": [4, 2, 1], "crystals": ["RuO₂ is indexed in P42/mnm, with a = 4.467 Å, c = 3.104 Å, as DFT relaxed it. It started from the Crystallography Open Database's entry 9007541, which PET-MAD relaxed first."], "structure_relaxed_by_PET_MAD": {"cell_angstrom": [[0.0, -6.208, 0.0], [13.401, -3.104, 0.0], [0.0, 0.0, 27.147]], "elements": ["O", "O", "O", "O", "O", "O", "Ru", "Ru", "Ru", "Ru", "Ru", "Ru", "O", "O", "O", "O", "O", "O", "O", "O", "O", "O", "O", "O", "Ru", "Ru", "Ru", "Ru", "Ru", "Ru", "O", "O", "O", "O", "O", "O", "O", "O", "O", "O", "O", "O", "Ru", "Ru", "Ru", "Ru", "Ru", "Ru", "O", "O", "O", "O", "O", "O", "O", "O", "O", "O", "O", "O", "Ru", "Ru", "Ru", "Ru", "Ru", "Ru", "O", "O", "O", "O", "O", "O", "Pt", "Pt", "Pt", "Pt", "Pt", "Pt", "Pt", "Pt", "Pt", "Pt", "Pt", "Pt", "Pt", "Pt", "Pt", "Pt", "Pt", "Pt", "Pt", "Pt", "Pt", "Pt", "Pt", "Pt", "Pt", "Pt", "Pt", "Pt", "Pt", "Pt", "Pt", "Pt", "Pt", "Pt", "Pt", "Pt", "Pt", "Pt", "Pt", "Pt", "Pt", "Pt", "Pt", "Pt"], "positions_angstrom": [[6.082, -6.206, 5.5], [1.615, -6.206, 5.5], [6.082, -3.102, 5.5], [1.615, -3.102, 5.5], [10.549, -6.206, 5.5], [10.549, -3.102, 5.5], [6.626, -4.654, 6.453], [2.159, -4.654, 6.453], [6.626, -1.551, 6.453], [2.159, -1.551, 6.453], [11.093, -4.654, 6.453], [11.093, -7.758, 6.453], [7.607, -6.207, 7.292], [3.14, -6.207, 7.292], [7.607, -3.103, 7.292], [3.14, -3.103, 7.292], [12.074, -6.207, 7.292], [12.074, -3.103, 7.292], [5.336, -4.655, 7.823], [0.869, -4.655, 7.823], [5.336, -1.552, 7.823], [0.869, -1.552, 7.823], [9.803, -4.655, 7.823], [9.803, -7.759, 7.823], [8.934, -6.207, 8.686], [4.467, -6.207, 8.686], [8.934, -3.104, 8.686], [4.467, -3.104, 8.686], [0.0, -3.104, 8.686], [0.0, -6.207, 8.686], [8.065, -4.656, 9.564], [3.598, -4.656, 9.564], [8.065, -7.76, 9.564], [3.598, -1.552, 9.564], [12.532, -4.656, 9.564], [12.532, -7.76, 9.564], [5.824, -6.227, 10.101], [1.341, -6.19, 10.108], [5.824, -3.137, 10.1], [1.348, -3.073, 10.1], [10.284, -6.221, 10.084], [10.279, -3.098, 10.094], [6.721, -4.686, 10.977], [2.238, -4.624, 10.96], [6.722, -1.588, 10.961], [2.239, -1.52, 10.979], [11.172, -4.665, 10.937], [11.168, -7.76, 10.967], [7.601, -6.266, 11.808], [3.139, -6.176, 11.778], [7.638, -3.132, 11.782], [3.156, -3.095, 11.768], [12.076, -6.174, 11.753], [12.076, -3.093, 11.77], [5.416, -4.698, 12.436], [0.898, -4.526, 12.399], [5.392, -1.582, 12.387], [0.93, -1.45, 12.467], [9.82, -4.757, 12.332], [9.876, -7.814, 12.447], [8.906, -6.267, 13.233], [4.479, -6.254, 13.189], [8.981, -3.236, 13.198], [4.474, -3.135, 13.202], [13.365, -6.086, 13.207], [13.361, -2.947, 13.222], [7.84, -4.711, 13.902], [3.463, -4.75, 14.082], [8.084, -7.957, 14.145], [3.497, -1.604, 13.863], [12.316, -4.504, 14.038], [12.318, -7.61, 13.862], [4.474, -4.081, 15.733], [3.05, -1.505, 15.759], [1.83, -5.329, 15.265], [8.073, -5.477, 15.74], [6.516, -2.579, 15.253], [5.543, -6.468, 15.578], [11.697, -7.116, 15.688], [10.511, -4.75, 15.23], [9.406, -8.442, 15.688], [14.214, -6.047, 15.649], [13.088, -9.797, 15.749], [3.787, -6.001, 17.69], [2.578, -3.534, 17.692], [1.403, -1.046, 17.742], [7.472, -7.419, 17.61], [6.246, -4.868, 17.673], [5.054, -2.36, 17.646], [11.097, -8.977, 17.632], [9.92, -6.386, 17.585], [8.672, -3.815, 17.736], [13.59, -7.902, 17.613], [12.329, -5.292, 17.69], [4.435, -4.256, 19.684], [3.217, -1.716, 19.684], [1.998, -5.384, 19.684], [8.09, -5.666, 19.684], [6.871, -3.127, 19.684], [5.653, -6.795, 19.684], [11.744, -7.077, 19.684], [10.526, -4.538, 19.684], [9.308, -8.206, 19.684], [14.181, -5.949, 19.684], [12.963, -9.617, 19.684], [3.826, -6.09, 21.647], [2.607, -3.55, 21.647], [1.389, -1.011, 21.647], [7.48, -7.501, 21.647], [6.262, -4.961, 21.647], [5.044, -2.422, 21.647], [11.135, -8.911, 21.647], [9.917, -6.372, 21.647], [8.699, -3.832, 21.647], [13.572, -7.783, 21.647], [12.354, -5.243, 21.647]]}, "structure_relaxed_by_DFT": {"cell_angstrom": [[0.0, -6.208, 0.0], [13.401, -3.104, 0.0], [0.0, 0.0, 27.147]], "elements": ["O", "O", "O", "O", "O", "O", "Ru", "Ru", "Ru", "Ru", "Ru", "Ru", "O", "O", "O", "O", "O", "O", "O", "O", "O", "O", "O", "O", "Ru", "Ru", "Ru", "Ru", "Ru", "Ru", "O", "O", "O", "O", "O", "O", "O", "O", "O", "O", "O", "O", "Ru", "Ru", "Ru", "Ru", "Ru", "Ru", "O", "O", "O", "O", "O", "O", "O", "O", "O", "O", "O", "O", "Ru", "Ru", "Ru", "Ru", "Ru", "Ru", "O", "O", "O", "O", "O", "O", "Pt", "Pt", "Pt", "Pt", "Pt", "Pt", "Pt", "Pt", "Pt", "Pt", "Pt", "Pt", "Pt", "Pt", "Pt", "Pt", "Pt", "Pt", "Pt", "Pt", "Pt", "Pt", "Pt", "Pt", "Pt", "Pt", "Pt", "Pt", "Pt", "Pt", "Pt", "Pt", "Pt", "Pt", "Pt", "Pt", "Pt", "Pt", "Pt", "Pt", "Pt", "Pt", "Pt", "Pt"], "positions_angstrom": [[6.082, -6.206, 5.5], [1.615, -6.206, 5.5], [6.082, -3.102, 5.5], [1.615, -3.102, 5.5], [10.549, -6.206, 5.5], [10.549, -3.102, 5.5], [6.626, -4.654, 6.453], [2.159, -4.654, 6.453], [6.626, -1.551, 6.453], [2.159, -1.551, 6.453], [11.093, -4.654, 6.453], [11.093, -7.758, 6.453], [7.607, -6.207, 7.292], [3.14, -6.207, 7.292], [7.607, -3.103, 7.292], [3.14, -3.103, 7.292], [12.074, -6.207, 7.292], [12.074, -3.103, 7.292], [5.336, -4.655, 7.823], [0.869, -4.655, 7.823], [5.336, -1.552, 7.823], [0.869, -1.552, 7.823], [9.803, -4.655, 7.823], [9.803, -7.759, 7.823], [8.934, -6.207, 8.686], [4.467, -6.207, 8.686], [8.934, -3.104, 8.686], [4.467, -3.104, 8.686], [0.0, -3.104, 8.686], [0.0, -6.207, 8.686], [8.065, -4.656, 9.564], [3.598, -4.656, 9.564], [8.065, -7.76, 9.564], [3.598, -1.552, 9.564], [12.532, -4.656, 9.564], [12.532, -7.76, 9.564], [5.822, -6.227, 10.09], [1.334, -6.189, 10.087], [5.825, -3.136, 10.086], [1.341, -3.073, 10.082], [10.28, -6.217, 10.062], [10.273, -3.094, 10.072], [6.712, -4.684, 10.968], [2.227, -4.626, 10.939], [6.722, -1.587, 10.95], [2.223, -1.522, 10.957], [11.162, -4.66, 10.913], [11.153, -7.754, 10.944], [7.604, -6.264, 11.785], [3.127, -6.172, 11.741], [7.642, -3.127, 11.765], [3.144, -3.103, 11.739], [12.064, -6.174, 11.72], [12.057, -3.093, 11.74], [5.417, -4.7, 12.396], [0.906, -4.539, 12.371], [5.389, -1.594, 12.348], [0.924, -1.448, 12.415], [9.832, -4.747, 12.291], [9.891, -7.792, 12.424], [8.921, -6.262, 13.207], [4.467, -6.255, 13.14], [8.991, -3.243, 13.17], [4.455, -3.135, 13.154], [13.36, -6.075, 13.16], [13.349, -2.948, 13.167], [7.808, -4.704, 13.828], [3.403, -4.765, 14.024], [8.068, -7.958, 14.087], [3.428, -1.59, 13.753], [12.257, -4.495, 13.958], [12.312, -7.61, 13.794], [4.475, -4.106, 15.644], [3.059, -1.564, 15.673], [1.827, -5.353, 15.281], [7.998, -5.513, 15.657], [6.484, -2.623, 15.073], [5.522, -6.524, 15.542], [11.699, -7.105, 15.617], [10.458, -4.752, 15.194], [9.391, -8.396, 15.628], [14.203, -6.037, 15.605], [13.048, -9.814, 15.656], [3.778, -6.022, 17.603], [2.585, -3.556, 17.593], [1.386, -1.033, 17.645], [7.452, -7.464, 17.504], [6.238, -4.882, 17.594], [5.048, -2.367, 17.558], [11.095, -8.986, 17.536], [9.898, -6.387, 17.522], [8.66, -3.82, 17.616], [13.566, -7.877, 17.538], [12.316, -5.29, 17.612], [4.415, -4.26, 19.562], [3.196, -1.721, 19.562], [1.978, -5.389, 19.562], [8.069, -5.671, 19.562], [6.851, -3.132, 19.562], [5.633, -6.8, 19.562], [11.724, -7.082, 19.562], [10.506, -4.543, 19.562], [9.288, -8.211, 19.562], [14.161, -5.954, 19.562], [12.942, -9.622, 19.562], [3.806, -6.095, 21.524], [2.587, -3.555, 21.524], [1.369, -1.016, 21.524], [7.46, -7.505, 21.524], [6.242, -4.966, 21.524], [5.024, -2.426, 21.524], [11.115, -8.916, 21.524], [9.897, -6.377, 21.524], [8.678, -3.837, 21.524], [13.552, -7.788, 21.524], [12.333, -5.248, 21.524]]}, "notes_on_the_results": {"known_limit": "There is no Hubbard U, and no spin unless the metal is a magnet, so the oxide's metal ions at the cut face may be poorly described. "}, "run_times": ["search of a film's placings with PET-MAD (116 atoms): 97 s on 16 vCPUs (AMD EPYC).", "r²SCAN+rVV10 relaxation of a slab, 5 runs (44 to 116 atoms): 45 to 482 s each on 16 vCPUs (AMD EPYC, Intel Xeon)."]}